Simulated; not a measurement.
{"formula": "Y2Ni3PtSi4", "space_group": "P-4m2", "property": "magnetic ground state among collinear orders", "method": {"name": "r²SCAN", "program": "dft", "known_error": "On metals of V to Ni other than oxides and halides in our tests, it told rightly whether a magnet has a net moment or is an antiferromagnet in 82 of 96, made strong magnets' net moments 14% too large on average, and gave moments to 13 of 22 that have no magnetic order. Its competing phases and elements may have used any of our builds. Put on one zero, their energies agreed within 0.13 meV per atom in nine of ten, but about one magnetic run in fifty ended in another state."}, "notes": ["The moments are spins alone, and a site's is that within a sphere whose radius is about 0.4 of its atom's shortest bond.", "A label such as Ni1 counts that element's sites, in the structure's order.", "The values with spin–orbit coupling rest on a further run, with no atom moved and the spins started along c. All the others leave it out.", "Moments that are too large can reverse the polarisation's sign, as they do in iron.", "In our tests r²SCAN made most magnetic metals' net moments too large, a few by over half. A weak moment can be several times too large, and even a large one may not be real."], "caution": "Some of these results are doubtful; see the notes after them.", "values": {"magnetic_order": "ferromagnetic", "kind_of_order_is_decided_in_this_method": false, "net_moment_μB_per_formula_unit": 0.6, "magnetisation_T": 0.046, "site_moments_μB": {"Ni1": 0.47, "Pt": 0.12}, "spin_polarisation_at_fermi_level_percent": -4, "with_spin_orbit": {"sizes_of_spin_moments_μB": {"Ni": {"from": 0.0, "to": 0.41}}, "net_spin_moment_μB_per_formula_unit": 0.56}, "without_it_on_the_same_k_points": {"sizes_of_spin_moments_μB": {"Ni": {"from": 0.0, "to": 0.41}}, "net_spin_moment_μB_per_formula_unit": 0.56}, "list_of_orders": [{"order": "spins opposed in none of the Ni1–Ni1 pairs at 3.96 Å and all at 9.68 Å", "energy_meV_per_magnetic_atom": -1.4}, {"order": "parallel spins", "energy_meV_per_magnetic_atom": 0}, {"order": "spins opposed in all of the Ni1–Ni1 pairs at 3.96 Å and all at 9.68 Å", "energy_meV_per_magnetic_atom": 8.6}, {"order": "spins opposed in all of the Ni1–Ni1 pairs at 3.96 Å and none at 9.68 Å", "energy_meV_per_magnetic_atom": 9.3}]}, "structure": {"cell": {"a": 3.962, "c": 9.666}, "sites": [["Y", "2g", 0, 0.5, 0.259], ["Ni", "1a", 0, 0, 0], ["Ni", "2g", 0, 0.5, 0.6213], ["Pt", "1b", 0.5, 0.5, 0], ["Si", "1c", 0.5, 0.5, 0.5], ["Si", "1d", 0, 0, 0.5], ["Si", "2g", 0, 0.5, 0.8572]], "relaxed_in": "r²SCAN", "starting_structure": "a calculated one from the Alexandria database"}, "ground_state": {"method": "r²SCAN", "program": "dft", "energy_above_hull_meV_per_atom": 0}, "notes_on_the_results": {"notes": ["By their coarse meshes of k-points, the list's energies can be several meV off.", "The polarisation is averaged over about 0.1 eV, and is negative since it favours the minority spin.", "The magnetic order is undecided, since the lowest states are too close to rank with confidence. One of them has opposed spins and no net moment, and the values are for another. DFT often gives a metal weak moments that the real one lacks, so this one's may not be real.", "This is the lowest state found from eight collinear starts. The list's distances and energies, per magnetic atom, are from rougher runs with fewer k-points, on the structure relaxed from parallel spins. With the two compared states relaxed and with the full k-points, the best other state lies 0.3 meV per magnetic atom higher. The list leaves out further states, from +9.9 up. The atoms that count as magnetic here are 1/3 of the Ni."]}}